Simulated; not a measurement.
{"formula": "Ti2AuO", "space_group": "Cmcm", "property": "orbital make-up of the electronic states", "method": {"name": "r²SCAN, with Löwdin's projections of the states", "program": "our DFT code", "known_error": "In our tests on 61 crystals, our DFT code and VASP agreed within 0.05 eV on a centre and 1 point on a share nine times in ten, but another choice of orbitals often changes a share by 10 to 60% of itself, and typically moves a centre by 0.1 eV, or by 0.3 for an early metal's d and 0.7 for a metal's p."}, "notes": ["Our DFT code projects the states on free atoms' orbitals, made orthogonal by Löwdin's method, and our own script averages over energy, so counts and shares are approximate.", "A shell's centre is the mean energy of the middle 80% of its filled states, over all its element's atoms, and its marks are the means around their 10% and 90% points. Its count includes its share of the bonds, so a formally empty shell has one too.", "What a shell has below the lowest energy that is counted, as in the 2s bands of N, O and F, is left out, so its count can be short.", "Energies are from the Fermi level, and states are counted down to −12 eV. A shell may have gaps between its marks, so its centre is a mean and needn't be a level. Weight in a distant band can pull a mark far out, and the centre too.", "Densities of states are of both spins, and are converged to about 5%, except beside narrow peaks and in dips. Those at the Fermi level are averaged over about 0.1 eV, so beside a steep edge they take in its tail.", "The rest of the states lies in shells that aren't named, such as most elements' outer s, or in no orbital, as between the atoms. Most metals' empty p shells aren't projected on, so their neighbours' counts and shares take in part of that weight.", "These states are calculated without spin–orbit coupling, which would split Au 5d."], "caution": "The crystal's structure or ground state is in some doubt; see the notes after the results.", "structure": {"cell": {"a": 2.973, "b": 16.986, "c": 4.213}, "sites": [["Ti", "4c", 0, 0.1117, 0.25], ["Ti", "4c", 0, 0.2924, 0.25], ["Au", "4c", 0, 0.4504, 0.25], ["O", "4c", 0, 0.7019, 0.25]], "relaxed_in": "r²SCAN", "starting_structure": "a calculated one from the Open Quantum Materials Database"}, "values": {"filled_shells": {"Ti 3d": {"electrons_per_atom": 2.8, "centre_eV": -2.31, "lower_mark_eV": -7.6, "upper_mark_eV": -0.3}, "Au 5d": {"electrons_per_atom": 9.5, "centre_eV": -5.24, "lower_mark_eV": -6.6, "upper_mark_eV": -3.6}, "O 2p": {"electrons_per_atom": 4.9, "centre_eV": -7.74, "lower_mark_eV": -8.7, "upper_mark_eV": -6.4}}, "states_at_the_fermi_level_per_eV_per_atom": 0.64, "mean_states_per_eV_per_atom_in_ranges_from_the_fermi_level": {"−1.5 to 0 eV": 0.66, "−0.3 to 0 eV": 0.68, "0 to 0.3 eV": 0.57, "0 to 1.5 eV": 0.86}, "shares_at_the_fermi_level_percent": {"Ti 3d": 82, "Au 5d": 5, "O 2p": 3, "the rest": 10}, "states_at_the_fermi_level_per_eV_per_atom_of_its_element": {"Ti 3d": 1.05, "Au 5d": 0.12, "O 2p": 0.078}}, "ground_state": {"method": "r²SCAN", "program": "our DFT code", "energy_above_hull_meV_per_atom": 119, "magnetic_order": "antiferromagnetic", "kind_of_order_is_decided_in_this_method": false}, "notes_on_the_results": {"notes": ["Within 1.5 eV of the Fermi level the density of states, per eV and atom and averaged over about 0.1 eV, is highest (1.45) at the upper end of that range. Within 1.5 eV of the Fermi level it is lowest (0.47) at −0.40 eV.", "The remaining notes are on the crystal's structure and ground state.", "The magnetic order is undecided, since the lowest states are too close to rank with confidence. DFT often gives a metal weak moments that the real one lacks, so this one's may not be real."]}, "run_times": {"this_property": ["Our DFT code, r²SCAN single point with density of states (16 atoms, 324 k-points, 1,408-point k-mesh for the density of states, spin-polarised): 2.0 min on 16 vCPUs (AMD EPYC)."]}}